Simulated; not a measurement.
{"series": "C on Al in InAlP₂", "what_changes": "the dopant's concentration, and with it the shape of its ordered array", "about": "These values are gathered from the members' own records, and the series may have further members that aren't given here. A pair of members is compared in the methods that have both. The methods disagree on it if two put it in opposite orders, each by more than any stated margin, and it's otherwise too close to tell if one is within that margin. Signs are counted likewise. A percentage is null where the mean size is within the margin. Agreement between methods doesn't show that they're right.", "quantities": [{"quantity": "free electrons for each dopant, with holes negative", "methods_and_checks": ["Plane-wave PAW calculations in VASP 6.6.1 (our patched build) of ordered supercells with the undoped lattice, on r²SCAN's structures (with rVV10 in a layered host), with no spin–orbit coupling. Our own script unfolds their bands onto the host's."], "members": [{"member": "3.12% of the Al sites (3.4×10²⁰ cm⁻³)", "note": "It lowers its site's symmetry to the point group m. Another site or form lies close, and the other methods might prefer it. In r²SCAN, TASK and LAK it has a moment. In r²SCAN, TASK and LAK other states lie between the host's edges, so the cell's own gap is narrower. In TASK the conduction edge is another state than in the other methods.", "r²SCAN": 0.0, "TASK": 0.0, "LAK": 0.0}, {"member": "6.25% of the Al sites (6.8×10²⁰ cm⁻³)", "note": "It lowers its site's symmetry to the point group m. Another site or form lies close, and the other methods might prefer it. In r²SCAN, TASK and LAK it has a moment. In r²SCAN, TASK and LAK other states lie between the host's edges, so the cell's own gap is narrower. In TASK the conduction edge is another state than in the other methods.", "r²SCAN": 0.0, "TASK": 0.0, "LAK": 0.0}, {"member": "12.5% of the Al sites (1.4×10²¹ cm⁻³)", "note": "It lowers its site's symmetry to the point group m. Another site or form lies close, and the other methods might prefer it. In HSE06, r²SCAN, TASK and LAK it has a moment. In HSE06, r²SCAN, TASK and LAK a band edge isn't well defined. In TASK the conduction edge is another state than in the other methods.", "HSE06": 0.0, "r²SCAN": 0.0, "TASK": 0.0, "LAK": 0.0}], "agreement": {"margin": 0.15, "all methods": {"on_each_member's_sign": {"agree": 0, "disagree": 0, "too_close_to_tell": 3}, "on_each_pair's_order": {"agree": 0, "disagree": 0, "too_close_to_tell": 3}}, "TASK against r²SCAN": {"on_each_member's_sign": {"agree": 0, "disagree": 0, "too_close_to_tell": 3}, "on_each_pair's_order": {"agree": 0, "disagree": 0, "too_close_to_tell": 3}, "mean_difference": 0.0, "mean_absolute_difference_as_percent_of_the_mean_size": null, "mean_absolute_difference_in_changes_between_members_as_percent_of_their_mean_size": null}, "LAK against r²SCAN": {"on_each_member's_sign": {"agree": 0, "disagree": 0, "too_close_to_tell": 3}, "on_each_pair's_order": {"agree": 0, "disagree": 0, "too_close_to_tell": 3}, "mean_difference": 0.0, "mean_absolute_difference_as_percent_of_the_mean_size": null, "mean_absolute_difference_in_changes_between_members_as_percent_of_their_mean_size": null}}}, {"quantity": "the gap between the cell's own filled and empty bands, at the undoped lattice, in eV", "methods_and_checks": ["Plane-wave PAW calculations in VASP 6.6.1 (our patched build) of ordered supercells with the undoped lattice, on r²SCAN's structures (with rVV10 in a layered host), with no spin–orbit coupling. Our own script unfolds their bands onto the host's. It's over the k-points that were run, and counts the dopant's own bands. It's negative where they overlap, and isn't given where the carriers are clearly free or a band is partly filled. "], "members": [{"member": "3.12% of the Al sites (3.4×10²⁰ cm⁻³)", "note": "It lowers its site's symmetry to the point group m. Another site or form lies close, and the other methods might prefer it. In r²SCAN, TASK and LAK it has a moment. In r²SCAN, TASK and LAK other states lie between the host's edges, so the cell's own gap is narrower. In TASK the conduction edge is another state than in the other methods.", "r²SCAN": 0.95, "TASK": 1.025, "LAK": 1.065}, {"member": "6.25% of the Al sites (6.8×10²⁰ cm⁻³)", "note": "It lowers its site's symmetry to the point group m. Another site or form lies close, and the other methods might prefer it. In r²SCAN, TASK and LAK it has a moment. In r²SCAN, TASK and LAK other states lie between the host's edges, so the cell's own gap is narrower. In TASK the conduction edge is another state than in the other methods.", "r²SCAN": 0.854, "TASK": 0.914, "LAK": 0.982}, {"member": "12.5% of the Al sites (1.4×10²¹ cm⁻³)", "note": "It lowers its site's symmetry to the point group m. Another site or form lies close, and the other methods might prefer it. In HSE06, r²SCAN, TASK and LAK it has a moment. In HSE06, r²SCAN, TASK and LAK a band edge isn't well defined. In TASK the conduction edge is another state than in the other methods.", "HSE06": 1.072, "r²SCAN": 0.714, "TASK": 0.835, "LAK": 0.858}], "agreement": {"margin": 0.01, "all methods": {"on_each_member's_sign": {"agree": 3, "disagree": 0}, "on_each_pair's_order": {"agree": 3, "disagree": 0}}, "TASK against r²SCAN": {"on_each_member's_sign": {"agree": 3, "disagree": 0}, "on_each_pair's_order": {"agree": 3, "disagree": 0}, "mean_difference": 0.0853, "mean_absolute_difference_as_percent_of_the_mean_size": 10.2, "mean_absolute_difference_in_changes_between_members_as_percent_of_their_mean_size": 25.8}, "LAK against r²SCAN": {"on_each_member's_sign": {"agree": 3, "disagree": 0}, "on_each_pair's_order": {"agree": 3, "disagree": 0}, "mean_difference": 0.129, "mean_absolute_difference_as_percent_of_the_mean_size": 15.4, "mean_absolute_difference_in_changes_between_members_as_percent_of_their_mean_size": 12.3}}}, {"quantity": "the change in the gap between the host's band edges, at the undoped lattice, in eV", "methods_and_checks": ["Plane-wave PAW calculations in VASP 6.6.1 (our patched build) of ordered supercells with the undoped lattice, on r²SCAN's structures (with rVV10 in a layered host), with no spin–orbit coupling. Our own script unfolds their bands onto the host's. None of these functionals has the carriers' dynamical screening, which narrows a real doped crystal's gap, and only the hybrid has part of their exchange. The gap's narrowing by carriers missed our check: for Si in β-Ga₂O₃ and Zn in GaAs, HSE06 gave only about 12% of that inferred from measurements, and the meta-GGAs about 5%. For 11 isovalent dopants in tetrahedral hosts and In₂O₃, HSE06's change of gap, with the lattice free, always had the measured sign, and a median error of 0.02 eV, or 18% (15 to 34% in the meta-GGAs). It missed our check on the differences between one host's dopants. The array's shape matters. For 147 dopants in two shapes of cell, scaled to one concentration, r²SCAN's change of gap differed by a median of 0.012 eV (28% of it), and for one in ten by over 0.04 eV, or more than its own size. The edges are the host's own, at Γ and at M, and each is the mean of any states that the dopant splits, at one k-point of the cell. Its own states, a split-off one or another valley may lie further into the gap."], "members": [{"member": "3.12% of the Al sites (3.4×10²⁰ cm⁻³)", "note": "It lowers its site's symmetry to the point group m. Another site or form lies close, and the other methods might prefer it. In r²SCAN, TASK and LAK it has a moment. In r²SCAN, TASK and LAK other states lie between the host's edges, so the cell's own gap is narrower. In TASK the conduction edge is another state than in the other methods.", "r²SCAN": 0.011, "TASK": -0.091, "LAK": -0.015}, {"member": "6.25% of the Al sites (6.8×10²⁰ cm⁻³)", "note": "It lowers its site's symmetry to the point group m. Another site or form lies close, and the other methods might prefer it. In r²SCAN, TASK and LAK it has a moment. In r²SCAN, TASK and LAK other states lie between the host's edges, so the cell's own gap is narrower. In TASK the conduction edge is another state than in the other methods.", "r²SCAN": 0.038, "TASK": -0.126, "LAK": 0.001}, {"member": "12.5% of the Al sites (1.4×10²¹ cm⁻³)", "note": "It lowers its site's symmetry to the point group m. Another site or form lies close, and the other methods might prefer it. In HSE06, r²SCAN, TASK and LAK it has a moment. In HSE06, r²SCAN, TASK and LAK a band edge isn't well defined. In TASK the conduction edge is another state than in the other methods."}], "agreement": {"margin": 0.01, "all methods": {"on_each_member's_sign": {"agree": 0, "disagree": 2}, "on_each_pair's_order": {"agree": 0, "disagree": 1}}, "TASK against r²SCAN": {"on_each_member's_sign": {"agree": 0, "disagree": 2}, "on_each_pair's_order": {"agree": 0, "disagree": 1}, "mean_difference": -0.133, "mean_absolute_difference_as_percent_of_the_mean_size": 542.9, "mean_absolute_difference_in_changes_between_members_as_percent_of_their_mean_size": 229.6}, "LAK against r²SCAN": {"on_each_member's_sign": {"agree": 0, "disagree": 1, "too_close_to_tell": 1}, "on_each_pair's_order": {"agree": 1, "disagree": 0}, "mean_difference": -0.0315, "mean_absolute_difference_as_percent_of_the_mean_size": 128.6, "mean_absolute_difference_in_changes_between_members_as_percent_of_their_mean_size": 40.7}}}, {"quantity": "the change in the gap once the lattice is free, in eV", "methods_and_checks": ["Plane-wave PAW calculations in VASP 6.6.1 (our patched build) of ordered supercells with the undoped lattice, on r²SCAN's structures (with rVV10 in a layered host), with no spin–orbit coupling. Our own script unfolds their bands onto the host's. None of these functionals has the carriers' dynamical screening, which narrows a real doped crystal's gap, and only the hybrid has part of their exchange. The gap's narrowing by carriers missed our check: for Si in β-Ga₂O₃ and Zn in GaAs, HSE06 gave only about 12% of that inferred from measurements, and the meta-GGAs about 5%. For 11 isovalent dopants in tetrahedral hosts and In₂O₃, HSE06's change of gap, with the lattice free, always had the measured sign, and a median error of 0.02 eV, or 18% (15 to 34% in the meta-GGAs). It missed our check on the differences between one host's dopants. The array's shape matters. For 147 dopants in two shapes of cell, scaled to one concentration, r²SCAN's change of gap differed by a median of 0.012 eV (28% of it), and for one in ten by over 0.04 eV, or more than its own size. The edges are the host's own, at Γ and at M, and each is the mean of any states that the dopant splits, at one k-point of the cell. Its own states, a split-off one or another valley may lie further into the gap. To that is added the undoped host's change of gap, in r²SCAN, under the strain that would free the doped cell."], "members": [{"member": "3.12% of the Al sites (3.4×10²⁰ cm⁻³)", "note": "It lowers its site's symmetry to the point group m. Another site or form lies close, and the other methods might prefer it. In r²SCAN, TASK and LAK it has a moment. In r²SCAN, TASK and LAK other states lie between the host's edges, so the cell's own gap is narrower. In TASK the conduction edge is another state than in the other methods.", "r²SCAN": 0.0, "LAK": -0.026}, {"member": "6.25% of the Al sites (6.8×10²⁰ cm⁻³)", "note": "It lowers its site's symmetry to the point group m. Another site or form lies close, and the other methods might prefer it. In r²SCAN, TASK and LAK it has a moment. In r²SCAN, TASK and LAK other states lie between the host's edges, so the cell's own gap is narrower. In TASK the conduction edge is another state than in the other methods.", "r²SCAN": 0.016, "LAK": -0.021}, {"member": "12.5% of the Al sites (1.4×10²¹ cm⁻³)", "note": "It lowers its site's symmetry to the point group m. Another site or form lies close, and the other methods might prefer it. In HSE06, r²SCAN, TASK and LAK it has a moment. In HSE06, r²SCAN, TASK and LAK a band edge isn't well defined. In TASK the conduction edge is another state than in the other methods."}], "agreement": {"margin": 0.01, "LAK against r²SCAN": {"on_each_member's_sign": {"agree": 0, "disagree": 1, "too_close_to_tell": 1}, "on_each_pair's_order": {"agree": 0, "disagree": 0, "too_close_to_tell": 1}, "mean_difference": -0.0315, "mean_absolute_difference_as_percent_of_the_mean_size": null, "mean_absolute_difference_in_changes_between_members_as_percent_of_their_mean_size": 68.8}}}, {"quantity": "the lattice's mean linear strain over the dopants' density, in Å³", "methods_and_checks": ["r²SCAN in VASP 6.6.1 (our patched build): the stress of an ordered supercell, relaxed at the undoped lattice, over the host's stiffness. Against measured lattices, for 17 dopants in Si, Ge, diamond, GaAs, GaSb and two oxides, the median error in the strain over the dopants' density was 0.25 Å³, or 9%, with every sign right, which passed our check. In those oxides, Nb's in SrTiO₃ was 1% too large, and Sn's in In₂O₃ 37% too small. It has no layered host."], "members": [{"member": "3.12% of the Al sites (3.4×10²⁰ cm⁻³)", "note": "It lowers its site's symmetry to the point group m. Another site or form lies close, and the other methods might prefer it. In r²SCAN, TASK and LAK it has a moment. In r²SCAN, TASK and LAK other states lie between the host's edges, so the cell's own gap is narrower. In TASK the conduction edge is another state than in the other methods.", "r²SCAN": -5.59}, {"member": "6.25% of the Al sites (6.8×10²⁰ cm⁻³)", "note": "It lowers its site's symmetry to the point group m. Another site or form lies close, and the other methods might prefer it. In r²SCAN, TASK and LAK it has a moment. In r²SCAN, TASK and LAK other states lie between the host's edges, so the cell's own gap is narrower. In TASK the conduction edge is another state than in the other methods.", "r²SCAN": -5.8}, {"member": "12.5% of the Al sites (1.4×10²¹ cm⁻³)", "note": "It lowers its site's symmetry to the point group m. Another site or form lies close, and the other methods might prefer it. In HSE06, r²SCAN, TASK and LAK it has a moment. In HSE06, r²SCAN, TASK and LAK a band edge isn't well defined. In TASK the conduction edge is another state than in the other methods.", "r²SCAN": -5.71}]}]}